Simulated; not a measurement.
{"formula": "Nb4SiC2As", "space_group": "P-6m2", "property": "optical response and colour of a metal", "method": {"name": "r²SCAN", "program": "dft", "known_error": "In our tests on 21 metals, its reflectance near 633 nm missed the measured one by 4 percentage points in the median, but by 19 to 28 in copper, TiN and AuAl₂, and in an earlier test by 38 in VN."}, "notes": ["The spectrum is that of independent particles, without local fields or spin–orbit coupling. The free electrons' damping isn't calculated, but taken as 0.1 eV. The transitions between bands are smeared by 0.1 eV, and their lifetimes, which would smooth peaks and dips, are left out.", "A reflectance is a flat surface's at normal incidence, and the colour is that of its mirror reflection in daylight. They and ε are means over polarisations. The film is free-standing and has that mean ε, and the sunlight is AM1.5G. The sphere is far smaller than the wavelength, and a value for a range is a mean over photon energy. The dip is the lowest clear local minimum from 390 to 750 nm, and its place is only rough.", "The lowest plasmon is taken as the first energy at which ε₁ rises through zero with an ε₂ under 2, or under 5 if that zero is sharp. The strongest peak of energy loss can lie far higher. Over 8 eV ε₁ often grazes zero, so the plasmon can be many eV wide, and another zero could have counted. Its energy hasn't been tested against measurement."], "structure": {"cell": {"a": 3.298, "c": 12.025}, "sites": [["Nb", "2g", 0, 0, 0.3453], ["Nb", "2h", "1/3", "2/3", 0.1533], ["Si", "1a", 0, 0, 0], ["C", "2i", "2/3", "1/3", 0.2496], ["As", "1d", "1/3", "2/3", 0.5]], "relaxed_in": "r²SCAN", "starting_structure": "a calculated one from the Open Quantum Materials Database"}, "values": {"unscreened_plasma_energy_of_free_electrons_eV": 4.09, "least_unscreened_plasma_energy_over_polarisations_eV": 3.9, "polarisation_of_plasmon_and_onset": "along c", "lowest_plasmon_eV": 20.62, "interband_onset_eV": null, "reflectance_percent": {"450 nm": 48, "550 nm": 51, "633 nm": 56, "650 nm": 58}, "permittivity_at_633_nm": {"ε1": -1.7, "ε2": 21}, "dip_in_reflectance": {"wavelength_nm": 410, "reflectance_percent": 47}, "interband_ε2": {"0.5 eV": 42, "0.75 eV": 32, "1 eV": 40, "1.25 eV": 33, "1.5 eV": 30, "2 eV": 20, "3 eV": 16, "5 eV": 11}, "plasmonic_quality_−ε1/ε2_at_633_nm": 0.08, "colour_CIELAB": {"L*": 77, "a*": 2, "b*": 3, "C*": 4}, "sunlight_absorbed_by_an_opaque_piece_percent": 43, "daylight_through_a_10_nm_film_percent": 24, "width_of_hyperbolic_range_eV": 0.0, "absorption_of_a_small_sphere_in_water_um2_per_um3": {"400 to 700 nm": 12, "700 to 1350 nm": 4.0}, "mean_interband_ε2_from_800_to_2500_nm": 34}, "ground_state": {"method": "r²SCAN", "program": "dft", "energy_above_hull_meV_per_atom": 40, "magnetic_order": "none"}, "notes_on_the_results": {"notes": ["The free electrons' plasma energy is 4.09 eV (3.9 across c and 4.5 along c). The plasmon is given for light polarised along c, where the crystal conducts best. That polarisation's ε₁ first rises through zero at 0.76 eV, but with an ε₂ of 53 that is too damped to count as a plasmon. The lowest zero that is sharp, or has little loss, is the plasmon at 20.62 eV.", "Up to 8 eV, the mean ε₂ of the transitions between bands has a local peak of 40 at 1.0 eV. For light polarised along c, the ε₂ of the transitions between bands is already over 1 at 0.3 eV, the lowest energy that is looked at, so no onset is given. A clear window, in which it stays under 1 just above the plasmon, is looked for only where the plasmon lies under 5 eV.", "At 633 nm, by axis, ε is 2.8 + 20i across c and −11 + 23i along c. Depending on the polarisation, it reflects 51% across c and 66% along c, a contrast of 15 points.", "The absorption of a small sphere of it in water has no strong, clear peak between 0.5 and 5 eV, but rises to 46 μm² per μm³ by 5 eV. The sphere's plasmon needs ε₁ near −3.5 and a small ε₂.", "From 1.03 eV to 3.79 eV, ε₁ is negative for one polarisation and positive for another, and that is the widest of several such stretches. But to count as hyperbolic it has to be larger in size than ε₂ in both, and no such range is 0.05 eV wide. Within that stretch it comes nearest at 2.15 eV, where ε is 5.6 + 18i across c and −5.9 + 19i along c."]}, "run_times": {"this_property": ["r²SCAN single point with independent-particle optics (8 atoms, 676 k-points, 98 bands, k·p interpolation between the k-points): 83 s on 4 vCPUs (AMD EPYC)."]}}